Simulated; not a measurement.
{"formula": "RuIr5B4", "space_group": "C2/m", "property": "orbital make-up of the electronic states", "method": {"name": "r²SCAN, with Löwdin's projections of the states", "program": "our DFT code", "known_error": "In our tests on 61 crystals, our DFT code and VASP agreed within 0.05 eV on a centre and 1 point on a share nine times in ten, but another choice of orbitals often changes a share by 10 to 60% of itself, and typically moves a centre by 0.1 eV, or by 0.3 for an early metal's d and 0.7 for a metal's p."}, "notes": ["Our DFT code projects the states on free atoms' orbitals, made orthogonal by Löwdin's method, and our own script averages over energy, so counts and shares are approximate.", "A shell's centre is the mean energy of the middle 80% of its filled states, over all its element's atoms, and its marks are the means around their 10% and 90% points. Its count includes its share of the bonds, so a formally empty shell has one too.", "Energies are from the Fermi level, and states are counted down to −12 eV, or −17 for B 2p. A shell may have gaps between its marks, so its centre is a mean and needn't be a level. Weight in a distant band can pull a mark far out, and the centre too.", "Densities of states are of both spins, and are converged to about 5%, except beside narrow peaks and in dips. Those at the Fermi level are averaged over about 0.1 eV, so beside a steep edge they take in its tail.", "The rest of the states lies in shells that aren't named, such as most elements' outer s, or in no orbital, as between the atoms. Most metals' empty p shells aren't projected on, so their neighbours' counts and shares take in part of that weight.", "These states are calculated without spin–orbit coupling, which would split Ir 5d."], "values": {"filled_shells": {"Ru 4d": {"electrons_per_atom": 7.2, "centre_eV": -3.39, "lower_mark_eV": -7.3, "upper_mark_eV": -0.9}, "Ir 5d": {"electrons_per_atom": 7.8, "centre_eV": -3.95, "lower_mark_eV": -7.3, "upper_mark_eV": -1.2}, "B 2p": {"electrons_per_atom": 2.4, "centre_eV": -5.25, "lower_mark_eV": -8.2, "upper_mark_eV": -2.0}}, "states_at_the_fermi_level_per_eV_per_atom": 0.29, "mean_states_per_eV_per_atom_in_ranges_from_the_fermi_level": {"−1.5 to 0 eV": 0.53, "−0.3 to 0 eV": 0.3, "0 to 0.3 eV": 0.3, "0 to 1.5 eV": 0.38}, "shares_at_the_fermi_level_percent": {"Ir 5d": 68, "Ru 4d": 14, "B 2p": 9, "the rest": 8}, "states_at_the_fermi_level_per_eV_per_atom_of_its_element": {"Ru 4d": 0.42, "Ir 5d": 0.4, "B 2p": 0.067}}, "structure": {"cell": {"a": 15.477, "b": 2.806, "c": 5.741, "beta": 111.49}, "sites": [["Ru", "2a", 0, 0, 0], ["Ir", "2c", 0, 0, 0.5], ["Ir", "4i", 0.3291, 0, 0.3274], ["Ir", "4i", 0.3296, 0, 0.8331], ["B", "4i", 0.123, 0, 0.3713], ["B", "4i", 0.4342, 0, 0.1827]], "relaxed_in": "r²SCAN", "starting_structure": "a calculated one from the Alexandria database"}, "ground_state": {"method": "r²SCAN", "program": "our DFT code", "energy_above_hull_meV_per_atom": 0, "magnetic_order": "none"}, "notes_on_the_results": {"notes": ["Within 1.5 eV of the Fermi level the density of states, per eV and atom and averaged over about 0.1 eV, is highest (0.78) at −1.45 eV. Within 1.5 eV of the Fermi level it is lowest (0.29) at the Fermi level."]}, "run_times": {"this_property": ["Our DFT code, r²SCAN single point with density of states (10 atoms, 1,183 k-points, 6,912-point k-mesh for the density of states): 96 s on 16 vCPUs (AMD EPYC)."]}}